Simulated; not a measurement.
{"formula": "Pt2HfGa", "space_group": "P6_3/mmc", "property": "optical response and colour of a metal", "method": {"name": "r²SCAN", "program": "dft", "known_error": "In our tests on 21 metals, its reflectance near 633 nm missed the measured one by 4 percentage points in the median, but by 19 to 28 in copper, TiN and AuAl₂, and in an earlier test by 38 in VN."}, "notes": ["The spectrum is that of independent particles, without local fields or spin–orbit coupling. The free electrons' damping isn't calculated, but taken as 0.1 eV. The transitions between bands are smeared by 0.1 eV, and their lifetimes, which would smooth peaks and dips, are left out.", "A reflectance is a flat surface's at normal incidence, and the colour is that of its mirror reflection in daylight. They and ε are means over polarisations. The film is free-standing and has that mean ε, and the sunlight is AM1.5G. The sphere is far smaller than the wavelength, and a value for a range is a mean over photon energy. The dip is the lowest clear local minimum from 390 to 750 nm, and its place is only rough.", "The lowest plasmon is taken as the first energy at which ε₁ rises through zero with an ε₂ under 2, or under 5 if that zero is sharp. The strongest peak of energy loss can lie far higher. Over 8 eV ε₁ often grazes zero, so the plasmon can be many eV wide, and another zero could have counted. Its energy hasn't been tested against measurement."], "values": {"unscreened_plasma_energy_of_free_electrons_eV": 4.42, "least_unscreened_plasma_energy_over_polarisations_eV": 2.59, "polarisation_of_plasmon_and_onset": "across c", "lowest_plasmon_eV": 14.54, "interband_onset_eV": null, "reflectance_percent": {"450 nm": 39, "550 nm": 35, "633 nm": 41, "650 nm": 43}, "permittivity_at_633_nm": {"ε1": 5.9, "ε2": 11}, "dip_in_reflectance": {"wavelength_nm": 520, "reflectance_percent": 34}, "interband_ε2": {"0.5 eV": 28, "0.75 eV": 16, "1 eV": 8.1, "1.25 eV": 13, "1.5 eV": 18, "2 eV": 11, "3 eV": 13, "5 eV": 9.8}, "colour_CIELAB": {"L*": 67, "a*": 7, "b*": -3, "C*": 7}, "sunlight_absorbed_by_an_opaque_piece_percent": 52, "daylight_through_a_10_nm_film_percent": 40, "width_of_hyperbolic_range_eV": 0.2, "absorption_of_a_small_sphere_in_water_um2_per_um3": {"400 to 700 nm": 11, "700 to 1350 nm": 6.4}, "mean_interband_ε2_from_800_to_2500_nm": 15}, "structure": {"cell": {"a": 4.273, "c": 8.605}, "sites": [["Pt", "4f", "1/3", "2/3", 0.5884], ["Hf", "2c", "1/3", "2/3", 0.25], ["Ga", "2a", 0, 0, 0]], "relaxed_in": "r²SCAN", "starting_structure": "a calculated one from the Alexandria database"}, "ground_state": {"method": "r²SCAN", "program": "dft", "energy_above_hull_meV_per_atom": 0, "magnetic_order": "none"}, "notes_on_the_results": {"notes": ["The free electrons' plasma energy is 4.42 eV (5.1 across c and 2.6 along c). The plasmon is given for light polarised across c, where the crystal conducts best. That polarisation's ε₁ first rises through zero at 1.19 eV, but with an ε₂ of 13 that is too damped to count as a plasmon. The lowest zero that is sharp, or has little loss, is the plasmon at 14.54 eV.", "Up to 8 eV, the mean ε₂ of the transitions between bands has local peaks of 19 at 1.4 eV, 22 at 3.3 eV and 12 at 5.8 eV. For light polarised across c, the ε₂ of the transitions between bands is already over 1 at 0.3 eV, the lowest energy that is looked at, so no onset is given. A clear window, in which it stays under 1 just above the plasmon, is looked for only where the plasmon lies under 5 eV.", "At 633 nm, depending on the polarisation, it reflects 40% across c and 45% along c, a contrast of 5 points.", "Between 0.5 and 5 eV, a small sphere of it in water absorbs with its most prominent peak at 1.93 eV, where its cross-section for each volume is 15 μm² per μm³ and ε is −0.23 + 9.3i for the polarisation that absorbs most. By 5 eV that cross-section has risen further, to 48. The sphere's plasmon needs ε₁ near −3.5 and a small ε₂.", "From 0.82 eV to 1.02 eV the crystal is hyperbolic: ε₁ is negative for one polarisation and positive for another, and in both larger in size than ε₂. The loss matters least at 0.88 eV, where ε is −26 + 19i across c and 7.7 + 4.4i along c. Its lower end is set by the positive ε₁, and just beyond it ε is 5.0 + 5.4i along c. Its upper end is set by the negative ε₁, and just beyond it ε is −12 + 13i across c."]}, "run_times": {"this_property": ["r²SCAN single point with independent-particle optics (8 atoms, 500 k-points, 147 bands, k·p interpolation between the k-points): 80 s on 4 vCPUs (AMD EPYC)."]}}